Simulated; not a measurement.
{"formula": "CaLa2YIr", "space_group": "P4/mmm", "property": "Mössbauer parameters", "of": {"nucleus": "193Ir"}, "method": {"name": "r²SCAN", "program": "dft", "known_error": "These runs use's own PAW data, which differ from the ground state's."}, "notes": ["Spin–orbit coupling is left out, which can move the gradients at and beside Ir. In our tests it moved some heavy elements' by next to nothing, and Bi's in Bi₂Se₃ by over half."], "values": {"sites": {"Ir": {"isomer_shift_mm_per_s": 3.89, "quadrupole_splitting_mm_per_s": -4.0, "Vzz_1e21_V_per_m2": -26.0, "asymmetry": 0, "Vzz_axis": "along c (towards a neighbouring Y)"}}}, "structure": {"cell": {"a": 5.656, "c": 5.658}, "sites": [["Ca", "1a", 0, 0, 0], ["La", "2e", 0, 0.5, 0.5], ["Y", "1c", 0.5, 0.5, 0], ["Ir", "1d", 0.5, 0.5, 0.5]], "relaxed_in": "r²SCAN", "starting_structure": "a calculated one from the Alexandria database"}, "ground_state": {"method": "r²SCAN", "program": "dft", "energy_above_hull_meV_per_atom": 77, "magnetic_order": null}, "notes_on_the_results": {"notes": ["The parameters are for atoms at rest. Velocities are for the γ ray of 73 keV. The splitting has the sign of eQVzz, for the ground level's tabulated quadrupole moment Q of +751 mb (Stone, IAEA, INDC(NDS)-0833, 2021).", "By Löwdin's projections in the DFT code, Ir's d orbitals hold 8.09 electrons, and dxy + dx²−y² − (dxz + dyz)/2 − dz² is −0.05, with z along the axis of Vzz. These counts move charge from anions to cations, so they compare only between sites with like neighbours, and to about 0.03 electron. A positive imbalance makes Vzz more positive, but uneven p orbitals, which aren't counted, often outweigh it.", "The isomer shift is against Ir metal, from the density at the nucleus by a straight line that is fitted to the measured shifts of 7 sites. So few sites make the known error itself unsure, and five of them are complex ions, which we calculated in salts of our own choice."]}, "run_times": {"this_property": ["r²SCAN single point with electric field gradients (5 atoms, 2,178 k-points): 90 s on 4 vCPUs (Intel Xeon).", "r²SCAN single point with electric field gradients on a coarser k-mesh as a check (5 atoms, 1,008 k-points): 44 s on 4 vCPUs (Intel Xeon).", "r²SCAN single point (5 atoms, 490 k-points): 11 s on 4 vCPUs (AMD EPYC).", "Together these used 9.7 vCPU-minutes."]}}